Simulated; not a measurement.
{"formula": "KU3O9", "space_group": "Cmmm", "property": "Bader charges", "method": {"name": "r²SCAN+U (U = 1 eV on uranium), with Bader's analysis of the density", "program": "our DFT code", "known_error": "In our tests on over 100 crystals, our DFT code's and VASP's mean charges of an element differed by 0.01 e in the median, and by about 0.3 e at most, in perchlorates, where our DFT code's match a calculation with all the electrons."}, "notes": ["Sites are numbered by element in the order of the structure's list, and are given only where an element's atoms differ by 0.05 e or more.", "A Bader charge is not an oxidation state: in a salt it's usually smaller, and in an alloy it also counts how the atoms share the space.", "Our own script averages the atoms' charges, and gives any maximum of the density on a bond between two like atoms of a non-metal or metalloid to those atoms.", "The values leave out spin–orbit coupling.", "The remaining notes are on the crystal's structure and ground state.", "The ground state's moments on uranium are the spins alone, without the orbital moments that spin–orbit coupling brings. The real moments on uranium, and their order, may be quite different, or they may vanish.", "In our tests on UO₂, CeO₂ and CeF₃, the gap in r²SCAN+U was about 1 to 3 eV too narrow (against the measured gaps in Chen and Kaltsoyannis, J. Phys. Chem. C 126, 11426, 2022; Lukens et al., Chemical Science, 2023; and Itoh et al., Journal of Luminescence, 2009).", "With spin–orbit coupling a gap in r²SCAN+U is usually too narrow, so it needn't be nearer the real one than the gap without.", "r²SCAN+U can choose the wrong magnetic order, or give one to a crystal that really has none.", "With a U, an order of the f orbitals can distort a crystal far more than it really does."], "values": {"mean_charges_e": {"K": 0.9, "U": 3.03, "O": -1.11}, "charges_of_unlike_sites_e": {"U1": 2.92, "U2": 3.09, "O1": -1.12, "O2": -1.07, "O3": -1.11, "O4": -1.12}, "mean_basin_volumes_Å3": {"K": 21.2, "U": 14.9, "O": 17.2}}, "structure": {"cell": {"a": 8.128, "b": 13.878, "c": 4.17}, "sites": [["K", "2a", 0, 0, 0], ["U", "2b", 0.5, 0, 0], ["U", "4e", 0.25, 0.25, 0], ["O", "2c", 0.5, 0, 0.5], ["O", "4f", 0.25, 0.25, 0.5], ["O", "4i", 0, 0.2097, 0], ["O", "8p", 0.1974, 0.3933, 0]], "relaxed_in": "r²SCAN+U (U = 1 eV on uranium)", "starting_structure": "a calculated one, made by putting other elements into a structure from the Materials Project or the Crystallography Open Database and relaxing it with the learned potential PET-OMat"}, "ground_state": {"method": "r²SCAN+U", "program": "our DFT code", "energy_above_hull_meV_per_atom": 32, "magnetic_order": "antiferromagnetic"}, "notes_on_the_results": {"notes": ["The basins leave out 6% of the cell, where the density is under 0.001 electrons per bohr³.", "The remaining notes are on the crystal's structure and ground state.", "The crystal's relaxation began in space group P6mm with 13 atoms in the primitive cell, and didn't keep that symmetry."]}, "run_times": {"this_property": ["Our DFT code, r²SCAN+U single point with Bader charges (26 atoms, 90 k-points, spin-polarised): 32 s on 16 vCPUs (AMD EPYC)."]}}